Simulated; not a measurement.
{"material": "amorphous Ta₅₉Nb₄₁ oxide", "family": "amorphous high-κ oxides", "design": {"base": "Ta", "second": "Nb", "second_percent": 41, "third": null, "third_percent": 0, "fourth": null, "fourth_percent": 0, "nitrogen": 0}, "nominal_atomic_percent": {"Nb": 11.71, "O": 71.43, "Ta": 16.86}, "method": "One cell of this glass, which learned potentials quenched from the melt and DFT then relaxed. One cell's values scatter about the glass's. Springs kept the hot anions from pairing. So fast a quench leaves more disorder than a real glass has, and the composition may really crystallise or unmix. VASP then calculated the cells in r²SCAN+rVV10 at one k-point, without spin. A cell counts as relaxed if no force is over 0.15 eV/Å. A learned potential proposes how the ions follow a strain or a field, and directions in which it slides are pinned. That can leave one cell's modulus a fifth too high. The moduli are Voigt's averages, an upper bound. Neighbours are counted within 1.32 times the cation's usual distance to its three nearest anions, and their means are over the cations. The mean bond length averages each kind of bond's median. The formation energy is from the elements' crystals and molecules, whose runs had their own cutoff and k-meshes, with no correction. The electrons' responses are plain r²SCAN's. The spectrum is of independent electrons on a finer mesh, with the empty bands raised by HSE06's shift. Tauc's line is fitted where α is 30,000 to 200,000 per cm, and no gap is given where it ends well below the cells' lowest transitions. The index is at 633 nm, from ε∞ in a finite field, with that spectrum's dispersion.", "check_against_measurements": {"summary": "Against measurements on dense films and bulk glasses of oxides and oxynitrides, this method's mean error, and its root-mean-square error in a change, were: density 1% low and 5% (45 cases); Young's modulus 18% low and 21% (29 cases); index 1% high and 3% (34 cases); dielectric constant κ 3% low and 37% (76 cases); Tauc gap 13% low and 23% (31 cases, and 1 with no value). Over amorphous materials of all sorts, they were 1% high and 2% for 50 bond lengths, and 1% high and 13% for 53 coordination numbers. No formation energy or thermal conductivity was compared.", "properties": {"density": {"bar": "met", "least_change_taken_as_resolved": "12%"}, "Young's modulus": {"bar": "missed, with an error in a change of 21% (23% among films), against a bar of 11% and 64% for predicting no change", "least_change_taken_as_resolved": "26%"}, "refractive index": {"bar": "missed, with an error in a change of 4.1% among films, against a bar of 3.5% and 19% for predicting no change", "least_change_taken_as_resolved": "7%"}, "dielectric constant κ": {"bar": "missed, with an error in a change of 37% (45% among films), against a bar of 15% and 90% for predicting no change", "least_change_taken_as_resolved": "57%"}, "Tauc gap": {"bar": "missed, with an error in a change of 23%, against a bar of 9% and 39% for predicting no change", "least_change_taken_as_resolved": "26%"}, "mean bond length": {"bar": "missed, with an error in a change of 2.7% among films, against a bar of 2% and 22% for predicting no change", "least_change_taken_as_resolved": "4%"}, "mean coordination number": {"bar": "missed, with an error in a change of 13% (15% among films), against a bar of 10% and 69% for predicting no change", "least_change_taken_as_resolved": "17%"}}}, "atoms_in_the_cell": {"Nb": 11, "O": 70, "Ta": 17}, "density_g_per_cm3": 5.947, "youngs_modulus_gpa": 77.738, "mean_coordination": 5.5, "mean_bond_length_angstrom": 1.949, "formation_energy_ev_per_atom": -2.943, "static_dielectric_constant": 18.51, "refractive_index": 2.089, "tauc_gap_ev": 4.278, "bulk_modulus_gpa": 55.875, "shear_modulus_gpa": 30.651, "electronic_dielectric_constant": 4.164, "hse06_gap_between_levels_at_gamma_ev": 4.312, "failures": [], "structure_from_the_learned_potential": {"cubic_cell_side_angstrom": 11.373, "positions_angstrom": {"Nb": [[3.401, 5.74, 4.459], [1.207, 0.879, 7.785], [7.713, 2.383, 1.308], [7.98, 9.885, 10.03], [4.413, 10.959, 9.41], [6.881, 6.213, 4.927], [0.81, 10.734, 3.14], [7.424, 3.87, 7.791], [9.012, 9.116, 1.564], [0.198, 10.472, 0.079], [8.082, 6.055, 11.249]], "O": [[2.804, 2.23, 3.564], [4.869, 11.368, 7.527], [1.188, 9.361, 10.394], [7.584, 2.97, 6.192], [2.089, 10.66, 6.711], [3.699, 7.33, 0.255], [4.888, 9.009, 2.172], [10.968, 9.6, 1.891], [7.468, 10.729, 6.736], [11.201, 0.665, 1.722], [1.521, 5.508, 10.97], [4.467, 4.188, 3.758], [1.882, 10.692, 1.332], [4.872, 6.211, 5.441], [0.122, 10.321, 8.214], [6.237, 6.661, 3.157], [0.921, 5.084, 8.433], [0.561, 0.844, 4.158], [10.59, 3.131, 5.191], [2.078, 7.451, 9.069], [8.269, 2.653, 8.949], [9.033, 9.319, 8.479], [3.595, 6.311, 2.639], [4.142, 10.474, 11.318], [1.797, 2.328, 8.902], [8.66, 0.265, 9.845], [4.534, 0.724, 2.247], [0.491, 9.446, 4.425], [6.242, 6.489, 0.485], [6.838, 5.693, 7.02], [10.742, 3.608, 9.606], [9.8, 6.169, 10.215], [11.276, 0.597, 10.446], [6.14, 8.395, 7.41], [8.154, 4.823, 4.482], [4.079, 9.201, 5.741], [4.256, 1.467, 9.982], [1.104, 8.445, 6.908], [9.683, 9.801, 5.771], [8.872, 7.314, 1.293], [2.375, 7.336, 4.825], [0.901, 2.957, 0.257], [2.699, 10.238, 3.607], [8.537, 9.694, 3.267], [7.734, 7.677, 5.232], [7.381, 7.899, 9.827], [9.238, 2.846, 2.694], [7.869, 0.673, 1.42], [7.512, 9.563, 0.513], [2.09, 4.441, 5.028], [9.539, 2.402, 0.171], [10.752, 1.403, 7.975], [4.195, 3.365, 0.899], [6.393, 2.687, 2.687], [6.255, 10.484, 9.593], [10.329, 7.147, 7.554], [6.518, 2.73, 11.192], [7.355, 5.383, 9.494], [9.847, 9.66, 11.107], [3.825, 9.27, 8.728], [3.394, 4.351, 9.905], [6.239, 10.342, 4.672], [4.723, 6.477, 9.146], [8.526, 1.068, 4.608], [9.254, 4.623, 7.552], [1.596, 1.915, 6.293], [0.444, 3.386, 2.914], [2.386, 11.24, 9.09], [5.71, 3.483, 8.621], [8.233, 4.577, 0.793]], "Ta": [[4.898, 3.114, 10.304], [1.914, 9.319, 8.527], [8.884, 3.032, 4.629], [8.115, 10.67, 4.938], [10.464, 5.552, 8.576], [3.03, 6.371, 10.215], [10.402, 9.04, 7.282], [5.043, 7.168, 1.769], [6.392, 6.894, 8.547], [1.288, 3.844, 9.935], [1.29, 2.76, 4.565], [4.472, 2.73, 2.607], [10.972, 2.473, 1.516], [5.67, 10.009, 6.504], [3.791, 10.511, 1.767], [9.792, 1.784, 9.606], [2.232, 9.167, 5.358]]}}, "structure_relaxed_by_dft": {"cubic_cell_side_angstrom": 11.337, "positions_angstrom": {"Nb": [[3.424, 5.719, 4.462], [1.197, 0.866, 7.763], [7.718, 2.338, 1.294], [7.946, 9.836, 9.974], [4.38, 10.948, 9.395], [6.861, 6.243, 4.917], [0.796, 10.709, 3.121], [7.367, 3.828, 7.756], [8.948, 9.098, 1.558], [0.191, 10.428, 0.07], [8.051, 6.022, 11.201]], "O": [[2.828, 2.244, 3.581], [4.837, 0.056, 7.507], [1.187, 9.302, 10.356], [7.512, 2.953, 6.142], [2.106, 10.613, 6.716], [3.659, 7.356, 0.257], [4.869, 8.977, 2.186], [10.913, 9.58, 1.895], [7.46, 10.693, 6.739], [11.181, 0.663, 1.687], [1.48, 5.514, 10.935], [4.524, 4.173, 3.829], [1.88, 10.636, 1.328], [4.861, 6.244, 5.468], [0.111, 10.287, 8.177], [6.219, 6.684, 3.157], [0.922, 5.056, 8.383], [0.546, 0.861, 4.134], [10.556, 3.151, 5.166], [2.062, 7.408, 8.996], [8.214, 2.608, 8.9], [9.011, 9.262, 8.44], [3.58, 6.239, 2.616], [4.152, 10.46, 11.284], [1.79, 2.317, 8.863], [8.639, 0.25, 9.826], [4.552, 0.737, 2.25], [0.491, 9.423, 4.412], [6.189, 6.399, 0.482], [6.825, 5.677, 6.991], [10.695, 3.593, 9.572], [9.758, 6.141, 10.163], [11.243, 0.58, 10.384], [6.112, 8.379, 7.411], [8.13, 4.847, 4.475], [4.087, 9.173, 5.726], [4.205, 1.493, 9.972], [1.094, 8.412, 6.864], [9.668, 9.795, 5.728], [8.824, 7.294, 1.27], [2.38, 7.319, 4.781], [0.913, 2.938, 0.244], [2.7, 10.223, 3.606], [8.473, 9.643, 3.267], [7.695, 7.724, 5.243], [7.37, 7.832, 9.815], [9.239, 2.861, 2.676], [7.948, 0.628, 1.446], [7.448, 9.53, 0.498], [2.1, 4.437, 5.043], [9.521, 2.382, 0.16], [10.699, 1.407, 7.919], [4.244, 3.413, 0.946], [6.44, 2.666, 2.721], [6.233, 10.447, 9.519], [10.277, 7.098, 7.486], [6.511, 2.623, 11.15], [7.298, 5.322, 9.466], [9.795, 9.635, 11.072], [3.825, 9.245, 8.698], [3.362, 4.337, 9.907], [6.19, 10.381, 4.672], [4.686, 6.444, 9.118], [8.522, 1.079, 4.579], [9.197, 4.578, 7.522], [1.598, 1.892, 6.269], [0.48, 3.391, 2.899], [2.369, 11.204, 9.091], [5.654, 3.457, 8.59], [8.204, 4.524, 0.768]], "Ta": [[4.892, 3.122, 10.302], [1.91, 9.281, 8.494], [8.842, 3.048, 4.599], [8.081, 10.65, 4.919], [10.42, 5.516, 8.525], [3.004, 6.365, 10.191], [10.38, 8.995, 7.223], [5.01, 7.132, 1.753], [6.362, 6.861, 8.512], [1.287, 3.832, 9.901], [1.29, 2.767, 4.559], [4.514, 2.731, 2.643], [10.945, 2.48, 1.515], [5.646, 10.013, 6.515], [3.794, 10.483, 1.782], [9.762, 1.772, 9.561], [2.242, 9.135, 5.321]]}}, "run_times": ["melt and quench on the learned potential PET-MAD-S 1.6, 6 runs (98 atoms): 3,886 to 10,199 s each on 4 vCPUs (AMD EPYC, Intel Xeon).", "r²SCAN+rVV10 relaxation in VASP, 6 runs (98 atoms): 433 to 1,427 s each on 16 vCPUs (AMD EPYC, Intel Xeon).", "r²SCAN response to a field in VASP, 4 runs (98 atoms): 1,511 to 2,374 s each on 16 vCPUs (AMD EPYC, Intel Xeon).", "r²SCAN+rVV10 force constants in VASP, 4 runs (98 atoms): 533 to 854 s each on 16 vCPUs (AMD EPYC, Intel Xeon).", "r²SCAN+rVV10 elastic constants in VASP, 6 runs (98 atoms): 899 to 1,045 s each on 16 vCPUs (AMD EPYC, Intel Xeon).", "HSE06 levels in VASP, 4 runs (98 atoms): 208 to 426 s each on 16 vCPUs (AMD EPYC, Intel Xeon).", "r²SCAN optical spectrum in VASP, 4 runs (98 atoms): 503 to 952 s each on 16 vCPUs (AMD EPYC, Intel Xeon).", "r²SCAN response to a field in VASP (again, by damped steps, as the Born charges had missed their sum rule), 2 runs (98 atoms): 3,010 to 3,708 s each on 16 vCPUs (Intel Xeon)."]}